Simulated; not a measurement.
{"formula": "Ti2CoNiPt2Zn2", "space_group": "P-4m2", "property": "altermagnetism and spin splitting", "method": {"name": "r²SCAN", "program": "dft", "known_error": "Its classing of a given order agreed with a second analysis for all 137 antiferromagnets in our tests, so it is as sure as the calculated order and structure."}, "notes": ["In the calculated order, spins are opposed in all of the Co–Co pairs at 4.26 Å and in none at 6.03 Å. The real crystal's pattern can be another.", "The values leave out spin–orbit coupling.", "The remaining notes are on the crystal's structure and ground state.", "r²SCAN can give a metal moments that are too large, or that the real one lacks, and can choose the wrong order."], "values": {"is_altermagnet": false, "largest_spin_moment_within_a_sphere_μB": 1.63}, "structure": {"cell": {"a": 4.264, "c": 6.039}, "sites": [["Ti", "2g", 0, 0.5, 0.2504], ["Co", "1a", 0, 0, 0], ["Ni", "1c", 0.5, 0.5, 0.5], ["Pt", "1b", 0.5, 0.5, 0], ["Pt", "1d", 0, 0, 0.5], ["Zn", "2g", 0, 0.5, 0.7501]], "relaxed_in": "r²SCAN", "starting_structure": "a calculated one from the Open Quantum Materials Database"}, "ground_state": {"method": "r²SCAN", "program": "dft", "energy_above_hull_meV_per_atom": 0, "magnetic_order": "antiferromagnetic"}, "notes_on_the_results": {"notes": ["It isn't an altermagnet, since a translation takes one spin's atoms to the other's, which makes the two spins' bands the same at every k-point. None of the orders that were searched is one."]}}